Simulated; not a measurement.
{"formula": "Cu2MgSiTeSe3", "space_group": "Cm", "property": "Pockels effect", "method": {"name": "r²SCAN perturbation theory for χ⁽²⁾, the Raman tensors, the Born charges and the vibrations at Γ, in a clamped cell at 0 K and at low optical frequency", "program": "The DFT code, with our own scripts for combining those by Veithen, Gonze and Ghosez's formula", "known_error": "In our tests on three crystals whose gaps in r²SCAN are under 1.5 eV, CdSe's r was 0.9 times the measured one, GaAs's 1.4 times, and CuCl's had the wrong sign."}, "notes": ["r is in Voigt's notation, with x along a, y along b and z normal to both. Symmetry gives the entries that aren't listed, and all change sign in the inverted crystal.", "Each largest value is over all polarisations of the light and directions of the field. The field's sense, which isn't given, is the one that makes r positive, and its parts' signs follow that.", "A field E changes the refractive index n by −n³rE/2.", "Copper's filled 3d levels lie too high in r²SCAN, which often makes the gap far too narrow, so the electrons' response may be several times too large.", "The electrons' and the ions' parts are given for the six largest entries only.", "The values leave out spin–orbit coupling.", "The remaining notes are on the crystal's structure and ground state.", "r²SCAN puts Cu's and Ag's filled d levels too high, so such a compound's gap is typically 0.6 to 1.1 eV too narrow, and can close."], "values": {"largest_r_pm_per_V": 4.68, "largest_n3r_pm_per_V": 105, "largest_n3r_over_the_permittivity_along_the_field_pm_per_V": 10.7, "of_the_largest_r": {"light_polarised": "at θ = 49° from z and φ = 0° from x", "field": "at θ = 52° from z and φ = 0° from x", "electrons_part_pm_per_V": 3.97, "ions_part_pm_per_V": 0.72, "clamped_permittivity_along_the_field": 9.8, "vibrations_that_give_most": [{"frequency_cm-1": 186, "part_pm_per_V": 1.04, "kinetic_energy": "56% on Se and 35% on Cu"}]}, "r_pm_per_V": {"r51": -2.84, "r13": -2.43, "r42": 1.46, "r23": 1.27, "r53": -1.12, "r31": -0.95, "r11": -0.86, "r33": -0.86, "r21": -0.75, "r62": -0.74}, "electrons_parts_pm_per_V": {"r51": -2.45, "r13": -2.69, "r42": 1.39, "r23": 1.56, "r53": -0.75, "r31": -0.68}, "ions_parts_pm_per_V": {"r51": -0.39, "r13": 0.25, "r42": 0.07, "r23": -0.29, "r53": -0.36, "r31": -0.27}, "refractive_indices_for_light_polarised": {"along b": 2.716, "at θ = 86° from z and φ = 180° from x": 2.749, "at θ = 4° from z and φ = 0° from x": 2.88}}, "structure": {"cell": {"a": 8.221, "b": 8.182, "c": 6.846, "beta": 125.95}, "sites": [["Cu", "4b", 0, 0.2374, 0], ["Mg", "2a", 0.4959, 0, 0.4671], ["Si", "2a", 0.9797, 0, 0.4823], ["Te", "2a", 0.3571, 0, 0.7535], ["Se", "2a", 0.885, 0, 0.7397], ["Se", "4b", 0.3611, 0.2746, 0.2292]], "relaxed_in": "r²SCAN", "starting_structure": "a calculated one from the Open Quantum Materials Database"}, "ground_state": {"method": "r²SCAN", "program": "dft", "energy_above_hull_meV_per_atom": 49, "magnetic_order": "none"}, "notes_on_the_results": {"notes": ["The electrons' response keeps r²SCAN's own gap, which is about 1.1 eV on its k-mesh, though a mesh can miss the band edges. The cell is clamped, as above its acoustic resonances, so the part that a piezoelectric strain adds is left out.", "The product n³r is largest for about the same light and field as r.", "The ratio of n³r to the clamped permittivity along the field is largest for about the same light and field as r."]}, "run_times": {"this_property": ["r²SCAN DFPT Raman tensors and χ⁽²⁾ with their ground state (8 atoms, 4×4×4 k-mesh, 648-point k-mesh for the density and further k-points of its own for the field's response): 9.5 min on 16 vCPUs (AMD EPYC).", "r²SCAN DFPT Γ-point phonons, permittivity and Born charges with their ground state (8 atoms, 128 k-points, 432-point k-mesh for the density and further k-points of its own for the field's response): 2.3 min on 16 vCPUs (AMD EPYC).", "Together these used 3.1 vCPU-hours."]}}